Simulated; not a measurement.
{"step": "Ni(tmeda)Cl* + Al(CH3)2Cl2* → Ni(tmeda)(CH3)Cl* + Al(CH3)Cl2*", "abbreviations": {"tmeda": "tetramethylethylenediamine, C6H16N2"}, "face": "NiAl(110)", "about": "Part of a network of reactions for the thermal atomic layer deposition of NiAl on itself. The slab was cut from the crystal at rev-vdW-DF2's lattice (a = 2.881 Å), and is 6.2 Å thick, with its lowest 50% of atoms held and Al and Ni outermost. In rev-vdW-DF2 it had the lowest surface energy of 8 endings of 5 low-index faces that aren't polar, each in its smallest cell, at chemical potentials midway between those of the film's equilibria with its two neighbouring solids. In rev-vdW-DF2's tests of this slab with Cl, CO and an adatom, a finer k-mesh than the energies' moved an energy of adsorption by up to 0.02 eV (1.2%), a wider cell (where the site was the same) by 0.01 eV (1.1%), and more held layers by 0.04 eV (2.9%), where the percentages are of those energies' mean size.", "method": "Plane-wave PAW DFT in our DFT code. rev-vdW-DF2 made the structures and vibrations, from starts that learned potentials proposed, and r²SCAN+rVV10, optB88-vdW and RPBE are single points on those structures. optB88-vdW is close kin to rev-vdW-DF2, so their agreement shows little, and RPBE has no dispersion, so it binds large fragments too weakly. A star marks what is adsorbed. Each fragment is alone in its cell on a clean face, where a film that grows is crowded and rough. Energies are electronic, with no zero-point energy unless they say so. The slab is Al56Ni56, with its lowest 56 atoms held, in a cell of 1.64 nm² by 25 Å, with a dipole correction. Its k-mesh is 2×2 shifted for structures and 3×3 for energies, which are extrapolated from a Gaussian smearing of 0.2 eV. Each energy had a search for lower electronic states. rev-vdW-DF2's also tested for a magnet, and the other methods have spin only where it found one. Reactants and products are each at their lowest found, and apart, from runs that aren't among those timed here.", "search": "The learned potential PET-MAD began 36 scans and 80 guesses with the bonds half made, and refined the lowest.", "known_errors": ["Against 9 binding energies of H, O and small molecules on Ru, Rh and Ir, derived from measurements, the mean absolute error was 0.33 eV (29% of the mean size) in rev-vdW-DF2, 0.49 (43%) in r²SCAN+rVV10, 0.33 (29%) in optB88-vdW and 0.29 (25%) in RPBE. In rev-vdW-DF2, all of them were too strong. RPBE's error is mostly that of NH₃ and two alkanes, which it binds too weakly or not at all. In rev-vdW-DF2, 7 differences between them of over 0.2 eV (0.61 on average) were 25% off, and 100% had the right sign. So rev-vdW-DF2 missed our pass mark (0.2 eV and 25%, with differences under 50% off and 85% right in sign). Trends between faces are barely tested. No measured case had a halogen, a precursor or a large ligand, or was on Mo or a compound.", "In all 26 whole reactions that were checked against tabulated enthalpies (of metal halides, carbonyls and RuO₄), all four methods put the way from the gaseous precursor to the film too far uphill, by a mean 1.6 to 1.9 eV a molecule (47% to 57% of the mean size). Their spread doesn't show this error, and how it's shared among the steps is unknown.", "A random 162 steps were searched again on PET-MAD alone, about three times as hard and from another seed. In rev-vdW-DF2 its top was over 0.1 eV lower (about 14% of a typical barrier) in 24, and that much higher in 11. Only 10 of the lower ones were converged saddles that lead to the products, and those were at most 0.5 eV lower.", "As a test of the program alone, VASP made r²SCAN+rVV10 single points on the same structures for 1099 steps of smaller fragments without spin. Its barriers differed from our DFT code's by a mean 0.004 eV (0.6% of their mean size), and by at most 0.03."], "outcome": "Its barrier is unknown, which doesn't show that the step is slow. The search with the potential found no path from these reactants to these products.", "reaction_energy_eV": {"rev-vdW-DF2": 0.41, "r²SCAN+rVV10": 0.28, "optB88-vdW": 0.5, "RPBE": 0.39, "range": "0.22 eV, 56% of their mean size (0.22 eV without RPBE)", "signs": "agree"}, "notes": ["Whatever has over nine atoms other than H is in a wider cell than the rest. Each energy is taken against its own cell's clean slab."], "doubts": ["Some of these results are doubtful; see the notes after them."], "notes_on_the_results": {"doubts": ["Ni(tmeda)(CH3)Cl* is 0.14 eV higher in rev-vdW-DF2 in the lowest pose found with no bond past the usual limit."]}, "run_times": ["a search for a fragment's poses with the learned potential PET-MAD (138 atoms): 1,000 s on 16 vCPUs (AMD EPYC).", "a search for a step's saddles with the learned potential PET-MAD (149 atoms): 2,989 s on 16 vCPUs (AMD EPYC)."]}